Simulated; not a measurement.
{"formula": "MgPd6Al8", "space_group": "R-3", "property": "optical response and colour of a metal", "method": {"name": "r²SCAN", "program": "dft", "known_error": "In our tests on 21 metals, its reflectance near 633 nm missed the measured one by 4 percentage points in the median, but by 19 to 28 in copper, TiN and AuAl₂, and in an earlier test by 38 in VN."}, "notes": ["The spectrum is that of independent particles, without local fields or spin–orbit coupling. The free electrons' damping isn't calculated, but taken as 0.1 eV. The transitions between bands are smeared by 0.1 eV, and their lifetimes, which would smooth peaks and dips, are left out.", "A reflectance is a flat surface's at normal incidence, and the colour is that of its mirror reflection in daylight. They and ε are means over polarisations. The film is free-standing and has that mean ε, and the sunlight is AM1.5G. The sphere is far smaller than the wavelength, and a value for a range is a mean over photon energy. The dip is the lowest clear local minimum from 390 to 750 nm, and its place is only rough.", "The lowest plasmon is taken as the first energy at which ε₁ rises through zero with an ε₂ under 2, or under 5 if that zero is sharp. The strongest peak of energy loss can lie far higher. Over 8 eV ε₁ often grazes zero, so the plasmon can be many eV wide, and another zero could have counted. Its energy hasn't been tested against measurement."], "values": {"unscreened_plasma_energy_of_free_electrons_eV": 5.4, "least_unscreened_plasma_energy_over_polarisations_eV": 4.79, "polarisation_of_plasmon_and_onset": "across c", "lowest_plasmon_eV": 16.47, "interband_onset_eV": null, "reflectance_percent": {"450 nm": 40, "550 nm": 52, "633 nm": 50, "650 nm": 50}, "permittivity_at_633_nm": {"ε1": -2.6, "ε2": 13}, "dip_in_reflectance": {"wavelength_nm": 410, "reflectance_percent": 34}, "interband_ε2": {"0.5 eV": 41, "0.75 eV": 24, "1 eV": 16, "1.25 eV": 13, "1.5 eV": 12, "2 eV": 13, "3 eV": 7.8, "5 eV": 6.8}, "plasmonic_quality_−ε1/ε2_at_633_nm": 0.2, "colour_CIELAB": {"L*": 76, "a*": -5, "b*": 10, "C*": 11}, "sunlight_absorbed_by_an_opaque_piece_percent": 40, "daylight_through_a_10_nm_film_percent": 35, "width_of_hyperbolic_range_eV": 0.0, "absorption_of_a_small_sphere_in_water_um2_per_um3": {"400 to 700 nm": 23, "700 to 1350 nm": 7.9}, "mean_interband_ε2_from_800_to_2500_nm": 19}, "structure": {"cell": {"a": 7.358, "c": 15.484}, "sites": [["Mg", "3a", 0, 0, 0], ["Pd", "18f", 0.0003, 0.3395, 0.947], ["Al", "6c", 0, 0, 0.3337], ["Al", "18f", -0.0004, 0.3322, 0.1179]], "relaxed_in": "r²SCAN", "starting_structure": "a calculated one from the Alexandria database"}, "ground_state": {"method": "r²SCAN", "program": "dft", "energy_above_hull_meV_per_atom": 17, "magnetic_order": "none"}, "notes_on_the_results": {"notes": ["The free electrons' plasma energy is 5.40 eV (5.7 across c and 4.8 along c). The plasmon is given for light polarised across c, where the crystal conducts best. That polarisation's ε₁ first rises through zero at 2.90 eV, but with an ε₂ of 6.7 that is too damped to count as a plasmon. The lowest zero that is sharp, or has little loss, is the plasmon at 16.47 eV.", "Up to 8 eV, the mean ε₂ of the transitions between bands has a local peak of 14 at 3.7 eV. For light polarised across c, the ε₂ of the transitions between bands is already over 1 at 0.3 eV, the lowest energy that is looked at, so no onset is given. A clear window, in which it stays under 1 just above the plasmon, is looked for only where the plasmon lies under 5 eV.", "At 633 nm, by axis, ε is −4.3 + 16i across c and 0.59 + 8.2i along c. Depending on the polarisation, it reflects 56% across c and 37% along c, a contrast of 18 points by the unrounded values.", "Between 0.5 and 5 eV, a small sphere of it in water absorbs with its most prominent peak at 2.72 eV, where its cross-section for each volume is 33 μm² per μm³ and ε is −1.9 + 7.1i for the polarisation that absorbs most. By 5 eV that cross-section has risen further, to 76. The sphere's plasmon needs ε₁ near −3.5 and a small ε₂.", "From 1.94 eV to 2.89 eV, ε₁ is negative for one polarisation and positive for another. But to count as hyperbolic it has to be larger in size than ε₂ in both, and no such range is 0.05 eV wide. Within that stretch it comes nearest at 2.12 eV, where ε is −5.2 + 14i across c and 3.2 + 10i along c."]}, "run_times": {"this_property": ["r²SCAN single point with independent-particle optics (15 atoms, 324 k-points, 176 bands, k·p interpolation between the k-points): 55 s on 16 vCPUs (AMD EPYC)."]}}